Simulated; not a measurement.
{"property": "migration barrier, by several methods", "host": "ZrO2", "host_structure": "monoclinic", "defect": "interstitial K", "charge": 1, "unpaired_electrons": 0, "definition": "The highest point of the lowest path that was found on which the guest can travel without end in at least one direction, counted from the defect's lowest form (a form is a relaxed local minimum), at a fixed charge and spin. As for diffusion in equilibrium, the path needn't pass through that form, though a guest that starts there has to get out of it first. The guest may take a host atom's site while that atom stays beside it (within 3.3 Å for the lowest form, unless the path has a lower one, and about 4.7 Å on the way, or 0.3 Å more in the larger cell). It leaves out the energy to form the defect, and any trapping at others. That path is r²SCAN's, for travel along [0 1 0]. Only this charge was tried. It needn't be the stable one at a given Fermi level.", "in_every_method": "The structures are r²SCAN's, in fixed supercells on the host's r²SCAN lattice, and the other methods' values are at those. A method shares the doubts of those that it builds on. There is no zero-point, thermal or spin–orbit term, and the two functionals have no added dispersion term. The values are for supercells with no spin polarisation, and a state with opposite moments on two parts of the defect can be lower. A charged cell has a uniform background, and no correction, which would nearly cancel in a barrier.", "check_against_measurements": "The only measured barriers of interstitials in oxides were of H, Li and He in TiO₂, SnO₂ and In₂O₃. The methods agreed far better with each other than with those. The search can miss a lower form or path, which no later method would mend, and a measured barrier can include trapping or be along a harder direction.", "methods": [{"method": "r²SCAN", "program": "dft", "how": "Plane-wave PAW DFT, on the host's r²SCAN lattice, with the supercell fixed and all atoms free. Forms were relaxed from many starts and joined by climbing-image elastic bands, in r²SCAN at 420 eV, in 96 sites with one mean-value k-point. The search then went on from its low forms and hops in 240 sites with the Γ point. In all it took 138 relaxations and 90 bands in r²SCAN. r²SCAN's barrier is from single points on the deciding structures, at 520 eV with one mean-value k-point. Those runs were made earlier, and aren't among the times below.", "known_error": "It missed 5 measured barriers in oxides by 0.42 eV on average (at worst 1.16 too low).", "barrier_eV": 2.07}, {"method": "HSE06", "program": "dft", "how": "r²SCAN's value, plus the change from r²SCAN to HSE06 in self-consistent single points, in 96 sites at 520 eV with one mean-value k-point.", "known_error": "It missed 5 measured barriers in oxides by 0.44 eV on average (at worst 1.17 too low).", "barrier_eV": 1.99}, {"method": "RPA+ on r²SCAN's orbitals", "program": "dft", "how": "r²SCAN's value, plus the change from r²SCAN to exact exchange with random-phase correlation and a local short-range correction, evaluated once on r²SCAN's orbitals. That is for the whole cell of 96 sites at 500 eV, without the cores' correlation, at the one k-point (½, ½, 0).", "known_error": "It missed 5 measured barriers in oxides by 0.47 eV on average (at worst 1.16 too low). Another k-point moved its change by up to 0.24 eV in a test with a small gap, and by 0.03 or less in four others.", "barrier_eV": 2.15, "each_run_with_its_scf": ["33.2 minutes on 32 vCPUs, with 25 GiB", "28.6 minutes on 32 vCPUs, with 25 GiB"]}, {"method": "RPA+ on HSE06's orbitals", "program": "dft", "how": "HSE06's value, plus the change from HSE06 to exact exchange with random-phase correlation and a local short-range correction, evaluated once on HSE06's orbitals. That is for the whole cell of 96 sites at 500 eV, without the cores' correlation, at the one k-point (½, ½, 0).", "known_error": "It missed 5 measured barriers in oxides by 0.47 eV on average (at worst 1.16 too low). Other k-points moved its change by up to 0.05 eV in five hops in Si and Ge.", "barrier_eV": 2.17, "each_run_with_its_scf": ["36.4 minutes on 32 vCPUs, with 37 GiB", "39.0 minutes on 32 vCPUs, with 37 GiB"]}, {"method": "CCSD(T) embedded in RPA+", "program": "dft", "how": "The value in RPA+ on HSE06's orbitals, plus the change when coupled cluster with singles, doubles and perturbative triples replaces it for a region around the defect, in the same cell and at the same k-point. It keeps about 8 to 11 virtual natural orbitals for each occupied one, with an MP2 correction for more. The rest of the crystal stays in RPA+.", "known_error": "It missed 5 measured barriers in oxides by 0.46 eV on average (at worst 1.13 too low). A larger region or more virtual orbitals moved it by up to 0.03 eV in five simple closed-shell hops.", "why_null": "It wasn't run, since a region of whole shells, with all the nearest neighbours of the atoms that change, would have over about 48 occupied orbitals, the limit that was set for these machines' memory.", "barrier_eV": null}], "structures": {"about": "r²SCAN's places in the smaller cell, in Å, of the atoms near the change, at the minimum and then at the saddle, where like atoms are paired by nearness. The saddle needn't lie beside the minimum, so the arrows needn't show a single hop, and an atom's periodic image may be nearer to the guest than the place that is shown.", "unit_cell_ang": [[5.154, 0.0, 0.0], [0.0, 5.226, 0.0], [-0.872, 0.0, 5.259]], "supercell_ang": [[-1.744, 0.0, 10.518], [9.436, 0.0, 5.259], [-0.872, 10.451, 5.259]], "atoms": ["K 0.00 0.00 0.00 → -0.36 -1.05 0.09", "Zr -0.68 -2.78 -0.76 → 0.21 -2.53 -2.09", "O 0.45 -4.28 -1.43 → 0.49 -4.38 -1.44", "O 1.23 -1.79 -0.59 → 1.58 -1.93 -0.72", "O 0.91 -3.31 -4.05 → 0.85 -3.29 -3.88", "O -1.31 -1.15 -2.03 → -1.36 -1.16 -2.13", "O 0.06 -3.33 1.16 → 0.12 -3.24 1.35", "O -2.28 -3.83 0.25 → -2.39 -3.80 0.36", "O 1.50 -0.70 -3.09 → 1.35 -0.90 -3.02", "O -1.84 -3.72 -2.37 → -1.69 -3.71 -2.49", "O -1.92 -1.15 0.59 → -2.42 -0.73 0.80", "O 0.70 1.32 -1.67 → 0.51 0.90 -1.39", "O 0.55 -0.76 2.21 → 0.59 -0.69 2.21", "O -0.02 2.01 1.27 → 0.02 1.88 1.20", "Zr -1.31 0.40 2.13 → -1.26 0.52 2.07", "O -2.27 1.41 0.30 → -2.28 1.55 0.22", "Zr 2.42 -0.05 -1.30 → 2.38 -0.01 -1.20", "Zr -0.71 2.67 -0.75 → -0.70 2.54 -0.78", "Zr -0.26 -4.86 -3.37 → -0.29 -5.08 -3.45", "Zr 1.82 -2.27 1.45 → 1.87 -2.35 1.51", "Zr -3.00 -0.07 -1.12 → -3.06 -0.03 -1.10", "Zr 2.66 -2.25 -3.81 → 2.81 -2.24 -3.88", "O -0.94 -1.10 -4.71 → -0.97 -1.14 -4.70", "O 2.86 1.42 0.22 → 2.92 1.44 0.24", "Zr -0.24 0.44 -3.37 → -0.33 0.43 -3.38", "Zr -2.50 -2.23 -3.75 → -2.60 -2.25 -3.78", "O 3.31 -3.72 -2.37 → 3.27 -3.73 -2.38"]}, "run_times": ["r²SCAN single point, in the DFT code, 2 runs (97 atoms): 11 to 14 s each on 16 vCPUs (AMD EPYC).", "HSE06 single point, in the DFT code, 2 runs (97 atoms): 54 to 60 s each on 16 vCPUs (AMD EPYC).", "RPA+ single point on r²SCAN's orbitals, in the DFT code, 2 runs (97 atoms): 1,719 to 1,996 s each on 32 vCPUs (AMD EPYC).", "RPA+ single point on HSE06's orbitals, in the DFT code, 2 runs (97 atoms): 2,184 to 2,345 s each on 32 vCPUs (AMD EPYC)."]}